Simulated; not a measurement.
{"formula": "BaAu2GaGe", "space_group": "P4/nmm", "property": "orbital make-up of the electronic states", "method": {"name": "r²SCAN, with Löwdin's projections of the states", "program": "our DFT code", "known_error": "In our tests on 61 crystals, our DFT code and VASP agreed within 0.05 eV on a centre and 1 point on a share nine times in ten, but another choice of orbitals often changes a share by 10 to 60% of itself, and typically moves a centre by 0.1 eV, or by 0.3 for an early metal's d and 0.7 for a metal's p."}, "notes": ["Our DFT code projects the states on free atoms' orbitals, made orthogonal by Löwdin's method, and our own script averages over energy, so counts and shares are approximate.", "A shell's centre is the mean energy of the middle 80% of its filled states, over all its element's atoms, and its marks are the means around their 10% and 90% points. Its count includes its share of the bonds, so a formally empty shell has one too.", "Energies are from the Fermi level, and states are counted down to −12 eV, or −17 for Ba 5p, Ga 4s, Ga 4p, Ge 4s and Ge 4p. A shell may have gaps between its marks, so its centre is a mean and needn't be a level. Weight in a distant band can pull a mark far out, and the centre too.", "Densities of states are of both spins, and are converged to about 5%, except beside narrow peaks and in dips. Those at the Fermi level are averaged over about 0.1 eV, so beside a steep edge they take in its tail.", "The rest of the states lies in shells that aren't named, such as most elements' outer s, or in no orbital, as between the atoms. Most metals' empty p shells aren't projected on, so their neighbours' counts and shares take in part of that weight.", "The empty d shell of Ba is projected on for the shares, and not for the counts.", "The d shell of Ba is wide enough to take in part of the neighbours' states, so its weight at the Fermi level can be too high.", "These states are calculated without spin–orbit coupling, which would split Au 5d and Ba 5p."], "values": {"filled_shells": {"Ba 5p": {"electrons_per_atom": 6.0, "centre_eV": -13.6, "lower_mark_eV": -13.8, "upper_mark_eV": -12.5}, "Au 5d": {"electrons_per_atom": 9.6, "centre_eV": -4.98, "lower_mark_eV": -6.0, "upper_mark_eV": -3.8}, "Ga 4s": {"electrons_per_atom": 1.5, "centre_eV": -6.31, "lower_mark_eV": -8.5, "upper_mark_eV": -1.5}, "Ga 4p": {"electrons_per_atom": 2.5, "centre_eV": -3.01, "lower_mark_eV": -6.8, "upper_mark_eV": -0.4}, "Ge 4s": {"electrons_per_atom": 1.7, "centre_eV": -8.22, "lower_mark_eV": -10.4, "upper_mark_eV": -2.7}, "Ge 4p": {"electrons_per_atom": 3.1, "centre_eV": -2.93, "lower_mark_eV": -7.1, "upper_mark_eV": -0.5}}, "states_at_the_fermi_level_per_eV_per_atom": 0.47, "mean_states_per_eV_per_atom_in_ranges_from_the_fermi_level": {"−1.5 to 0 eV": 0.42, "−0.3 to 0 eV": 0.36, "0 to 0.3 eV": 0.48, "0 to 1.5 eV": 0.4}, "shares_at_the_fermi_level_percent": {"Ga 4p": 34, "Ba 5d": 22, "Ge 4p": 18, "Au 5d": 10, "Ga 4s": 3, "Ge 4s": 3, "the rest": 10}, "states_at_the_fermi_level_per_eV_per_atom_of_its_element": {"Ba 5d": 0.53, "Au 5d": 0.11, "Ga 4s": 0.071, "Ga 4p": 0.81, "Ge 4s": 0.065, "Ge 4p": 0.43}}, "structure": {"origin_choice": 2, "cell": {"a": 4.738, "c": 10.193}, "sites": [["Ba", "2c", 0.25, 0.25, 0.2554], ["Au", "2a", 0.75, 0.25, 0], ["Au", "2c", 0.25, 0.25, 0.6248], ["Ga", "2c", 0.25, 0.25, 0.8853], ["Ge", "2b", 0.75, 0.25, 0.5]], "relaxed_in": "r²SCAN", "starting_structure": "a calculated one from the Open Quantum Materials Database"}, "ground_state": {"method": "r²SCAN", "program": "our DFT code", "energy_above_hull_meV_per_atom": 16, "magnetic_order": "none"}, "notes_on_the_results": {"notes": ["Within 1.5 eV of the Fermi level the density of states, per eV and atom and averaged over about 0.1 eV, is highest (0.55) at +0.40 eV. Within 1.5 eV of the Fermi level it is lowest (0.29) at +1.20 eV."]}, "run_times": {"this_property": ["Our DFT code, r²SCAN single point with density of states, 2 runs (10 atoms, 256 k-points, 1,372-point k-mesh for the density of states): 25 s each on 16 vCPUs (AMD EPYC).", "Of these, the runs added for the analysis of the shells (methods run: r²SCAN) used 6.7 vCPU-minutes.", "Of these, the runs added for the analysis of the Fermi level (methods run: r²SCAN) used 6.7 vCPU-minutes.", "A calculation may also rest on runs that weren't added for it."]}}